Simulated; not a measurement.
{"formula": "CaFeSi3", "space_group": "I4mm", "property": "magnetic ordering temperature, exchange couplings and magnons", "method": {"name": "r²SCAN linear response, with a classical Monte Carlo", "program": "The DFT code and UppASD 6.0.2"}, "notes": ["The spins are turned slightly, with all the electrons free to relax, and the energy is mapped on E = −Σ J e·e over pairs of unit vectors, so a positive J favours parallel spins.", "The model leaves out anisotropy, which can hold a collinear order against a small gain.", "The Curie–Weiss temperature is much rougher than an ordering temperature, and can have the wrong sign where couplings compete.", "A coupling's neighbours are the number of such pairs that an atom of its first site has, on average.", "The remaining notes are on the crystal's structure and ground state.", "r²SCAN puts the magnetic metals Cr, Fe and Co too low in energy beside many of their compounds, so one that has been made can seem unstable, most of all where that element is among its competing phases."], "caution": "Some of these results are doubtful; see the notes after them.", "values": {"neel_temperature_K": null, "mean_field_temperature_K": null, "curie_weiss_temperature_K": 8.0, "model_keeps_the_order": false, "magnon_bandwidth_meV": null, "mean_spins_with_what_they_induce_μB": {"Fe": 0.79}, "chief_couplings": [{"pair": "Fe–Fe", "distance_Å": 4.02, "neighbours": 4, "spins": "opposed", "J_meV": -4.38}, {"pair": "Fe–Fe", "distance_Å": 5.68, "neighbours": 2, "spins": "parallel", "J_meV": -2.0}, {"pair": "Fe–Fe", "distance_Å": 5.68, "neighbours": 2, "spins": "parallel", "J_meV": -1.28}, {"pair": "Fe–Fe", "distance_Å": 5.72, "neighbours": 8, "spins": "half opposed", "J_meV": 3.87}, {"pair": "Fe–Fe", "distance_Å": 8.06, "neighbours": 8, "spins": "opposed", "J_meV": -0.76}, {"pair": "Fe–Fe", "distance_Å": 8.06, "neighbours": 8, "spins": "parallel", "J_meV": -0.38}, {"pair": "Fe–Fe", "distance_Å": 9.86, "neighbours": 4, "spins": "parallel", "J_meV": -0.54}, {"pair": "Fe–Fe", "distance_Å": 9.86, "neighbours": 4, "spins": "opposed", "J_meV": 0.11}, {"pair": "Fe–Fe", "distance_Å": 11.36, "neighbours": 4, "spins": "parallel", "J_meV": 0.69}, {"pair": "Fe–Fe", "distance_Å": 11.38, "neighbours": 16, "spins": "half opposed", "J_meV": 0.43}]}, "structure": {"cell": {"a": 4.017, "c": 9.927}, "sites": [["Ca", "2a", 0, 0, 0], ["Fe", "2a", 0, 0, 0.349], ["Si", "2a", 0, 0, 0.5787], ["Si", "4b", 0, 0.5, 0.2452]], "relaxed_in": "r²SCAN", "starting_structure": "a calculated one from the Open Quantum Materials Database"}, "ground_state": {"method": "r²SCAN", "program": "dft", "energy_above_hull_meV_per_atom": 176, "magnetic_order": "antiferromagnetic", "kind_of_order_is_decided_in_this_method": false}, "notes_on_the_results": {"notes": ["In this calculation it is a metal.", "All of one atom's couplings add up to: Fe +18.2 meV. In such a sum each counts as positive where it favours this order. The model fades them out between 12 and 24 Å, and each sum is of the faded ones, though the chief couplings are given whole. Pairs that the crystal's symmetry relates have different couplings in this order, which no Heisenberg model on a rigid lattice would give. The couplings are therefore averaged, and then add up to: Fe +16.1 meV. In the model, parallel spins lie 7.0 meV per spin above this order, with the structure held.", "Cooled in UppASD, the model ends in a spiral or canted state, 4.8 meV per spin below this order. That gain is 37.4% of the cooled state's energy. In that state the Fe–Fe pairs at 4.02 Å that are opposed in this order have a mean cosine of +0.13, and the Fe–Fe pairs at 5.72 Å that are opposed in this order have a mean cosine of +0.38. That is for the averaged couplings. With those that were calculated, a small turn lowers this order's energy markedly, so a canted state or another order may lie lower.", "In a classical Monte Carlo (UppASD) the cooled state orders at 63 K, against 98 K in mean field. Since that state isn't the collinear order that was calculated, neither of its temperatures is given as a value. Couplings from small turns may not hold so far from the calculated order, so they suggest only that turning some spins would lower it. Moments this small change their size as they turn, which the model leaves out, so the temperatures may be wrong by a factor of two or more.", "The response is on a k-mesh of 675 points, with a smearing of 0.1 eV.", "A metal's distant couplings converge slowly. In our test on 142 metals of up to 16 atoms, by the force theorem, a k-mesh 1.5 times as fine, with the couplings faded out by 36 Å, changed the mean-field temperature by a median 1%. It changed those stiffnesses and magnon speeds that we would give as values by a median 3%, and one in ten by over 14%, and it reversed the order's stability against small turns in 9 of the metals.", "The remaining notes are on the crystal's structure and ground state.", "The magnetic order is undecided, since the lowest states are too close to rank with confidence. DFT often gives a metal weak moments that the real one lacks, so this one's may not be real."]}, "run_times": {"this_property": ["r²SCAN single point (10 atoms, 96 k-points, spin-polarised, light settings): 14 s on 4 vCPUs (Intel Xeon).", "r²SCAN single point with exchange couplings (10 atoms, 675 k-points, spin-polarised): 9.8 min on 16 vCPUs (Intel Xeon).", "UppASD, classical Heisenberg Monte Carlo temperature scan with the model's ground state (2 spins and 736 couplings per cell, supercells of some thousands of spins): 11 min on 2 vCPUs (AMD EPYC).", "Together these used 3.0 vCPU-hours."]}}